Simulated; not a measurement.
{"formula": "Sc3IrIn2", "space_group": "Cmmm", "property": "Mössbauer parameters", "of": {"nucleus": "193Ir"}, "method": {"name": "r²SCAN", "program": "dft", "known_error": "These runs use's own PAW data, which differ from the ground state's."}, "notes": ["Spin–orbit coupling is left out, which can move the gradients at and beside Ir and In. In our tests it moved some heavy elements' by next to nothing, and Bi's in Bi₂Se₃ by over half."], "structure": {"cell": {"a": 4.805, "b": 14.649, "c": 6.943}, "sites": [["Sc", "4k", 0, 0, 0.2384], ["Sc", "8n", 0, 0.3239, 0.2177], ["Ir", "4i", 0, 0.1478, 0], ["In", "2b", 0.5, 0, 0], ["In", "2c", 0.5, 0, 0.5], ["In", "4j", 0, 0.1645, 0.5]], "relaxed_in": "r²SCAN", "starting_structure": "a calculated one from the Alexandria database"}, "values": {"sites": {"Ir": {"isomer_shift_mm_per_s": 1.46, "quadrupole_splitting_mm_per_s": -1.13, "Vzz_1e21_V_per_m2": -7.34, "asymmetry": 0.05, "Vzz_axis": "along a"}}}, "ground_state": {"method": "r²SCAN", "program": "dft", "energy_above_hull_meV_per_atom": 52, "magnetic_order": "none"}, "notes_on_the_results": {"notes": ["The parameters are for atoms at rest. Velocities are for the γ ray of 73 keV. The splitting has the sign of eQVzz, for the ground level's tabulated quadrupole moment Q of +751 mb (Stone, IAEA, INDC(NDS)-0833, 2021).", "By Löwdin's projections in the DFT code, Ir's d orbitals hold 8.11 electrons, and dxy + dx²−y² − (dxz + dyz)/2 − dz² is +0.01, with z along the axis of Vzz. These counts move charge from anions to cations, so they compare only between sites with like neighbours, and to about 0.03 electron. A positive imbalance makes Vzz more positive, but uneven p orbitals, which aren't counted, often outweigh it.", "The isomer shift is against Ir metal, from the density at the nucleus by a straight line that is fitted to the measured shifts of 7 sites. So few sites make the known error itself unsure, and five of them are complex ions, which we calculated in salts of our own choice."]}, "run_times": {"this_property": ["r²SCAN single point with electric field gradients (12 atoms, 750 k-points): 77 s on 4 vCPUs (Intel Xeon).", "r²SCAN single point with electric field gradients on a coarser k-mesh as a check (12 atoms, 360 k-points): 29 s on 4 vCPUs (Intel Xeon).", "r²SCAN single point (12 atoms, 360 k-points): 45 s on 4 vCPUs (AMD EPYC).", "Together these used 10 vCPU-minutes."]}}